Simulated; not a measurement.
{"formula": "CsK2InBr6", "space_group": "R3", "property": "Bader charges", "method": {"name": "r²SCAN+rVV10, with Bader's analysis of the density", "program": "our DFT code", "known_error": "In our tests on over 100 crystals, our DFT code's and VASP's mean charges of an element differed by 0.01 e in the median, and by about 0.3 e at most, in perchlorates, where our DFT code's match a calculation with all the electrons."}, "notes": ["A Bader charge is not an oxidation state: in a salt it's usually smaller, and in an alloy it also counts how the atoms share the space.", "Our own script averages the atoms' charges, and gives any maximum of the density on a bond between two like atoms of a non-metal or metalloid to those atoms.", "The remaining notes are on the crystal's structure and ground state.", "The gap of a halide in r²SCAN+rVV10 is typically 25 to 35% too narrow, by our tests."], "structure": {"cell": {"a": 8.061, "c": 20.679}, "sites": [["Cs", "3a", 0, 0, 0], ["K", "3a", 0, 0, 0.199], ["K", "3a", 0, 0, 0.7204], ["In", "3a", 0, 0, 0.5172], ["Br", "9b", 0.0647, 0.3806, 0.1111], ["Br", "9b", 0.079, 0.6878, 0.2637]], "relaxed_in": "r²SCAN+rVV10", "starting_structure": "a calculated one from the Alexandria database"}, "values": {"mean_charges_e": {"Cs": 0.85, "K": 0.85, "In": 1.56, "Br": -0.69}, "mean_basin_volumes_Å3": {"Cs": 39.6, "K": 22.5, "In": 15.3, "Br": 43.5}}, "ground_state": {"method": "r²SCAN+rVV10", "program": "our DFT code", "energy_above_hull_meV_per_atom": 69, "magnetic_order": "none"}, "notes_on_the_results": {"notes": ["The basins leave out 7% of the cell, where the density is under 0.001 electrons per bohr³."]}, "run_times": {"this_property": ["Our DFT code, r²SCAN+rVV10 single point with Bader charges (10 atoms, 100 k-points): 44 s on 4 vCPUs (Intel Xeon)."]}}